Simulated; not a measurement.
{"fragment": "Si(CH3)(N(C(CH3)(NCH(CH3)2))(CH(CH3)2))", "formula": "SiC9H20N2", "face": "Cu(111)", "about": "Part of a network of reactions for the thermal atomic layer deposition of Cu on itself. The slab was cut from the crystal at rev-vdW-DF2's lattice (a = 3.608 Å), and is 6.2 Å thick, with its lowest 50% of atoms held. In rev-vdW-DF2's tests of this slab with Cl, CO and an adatom, a finer k-mesh than the energies' moved an energy of adsorption by up to 0.02 eV (1.4%), a wider cell (where the site was the same) by 0.03 eV (2.2%), and more held layers by 0.04 eV (3.0%), where the percentages are of those energies' mean size.", "method": "Plane-wave PAW DFT. rev-vdW-DF2 made the structures and vibrations, from starts that learned potentials proposed, and r²SCAN+rVV10, optB88-vdW and RPBE are single points on those structures. optB88-vdW is close kin to rev-vdW-DF2, so their agreement shows little, and RPBE has no dispersion, so it binds large fragments too weakly. A star marks what is adsorbed. Each fragment is alone in its cell on a clean face, where a film that grows is crowded and rough. Energies are electronic, with no zero-point energy unless they say so. The slab is Cu100, with its lowest 50 atoms held, in a cell of 1.41 nm² by 25 Å, with a dipole correction. Its k-mesh is 2×2 shifted for structures and 3×3 shifted for energies, which are extrapolated from a Gaussian smearing of 0.2 eV. Each energy had a search for lower electronic states. rev-vdW-DF2's also tested for a magnet, and the other methods have spin only where it found one. Free molecules and solids were relaxed in rev-vdW-DF2 too, in cells and meshes of their own, and each method has one cutoff for them and the slab. Atoms count as bonded within 1.22 times the sum of their covalent radii plus 0.1 Å, and hollows of different stacking aren't told apart. Wavenumbers are with the slab held still, so by the reduced mass the stretch of a bond to one of its atoms is too low, by up to about half where that atom is much the lighter.", "search": "The learned potential PET-MAD relaxed 112 starts, which were made by docking it at random sites. It then tried 96 changes to the lowest. Another learned potential relaxed 144 more starts. DFT relaxed 4 of the proposed structures.", "known_errors": ["Against 9 binding energies of H, O and small molecules on Ru, Rh and Ir, derived from measurements, the mean absolute error was 0.33 eV (29% of the mean size) in rev-vdW-DF2, 0.49 (43%) in r²SCAN+rVV10, 0.33 (29%) in optB88-vdW and 0.29 (25%) in RPBE. In rev-vdW-DF2, all of them were too strong. RPBE's error is mostly that of NH₃ and two alkanes, which it binds too weakly or not at all. In rev-vdW-DF2, 7 differences between them of over 0.2 eV (0.61 on average) were 25% off, and 100% had the right sign. So rev-vdW-DF2 missed our pass mark (0.2 eV and 25%, with differences under 50% off and 85% right in sign). Trends between faces are barely tested. No measured case had a halogen, a precursor or a large ligand, or was on Mo or a compound.", "A random 75 early fragments were searched again, about three times as hard and from another seed. In rev-vdW-DF2 that found a state over 0.1 eV lower (3% of a mean formation energy) in 6 of them, by at most 0.8 eV. The larger ones among them had had about 50 to 65 starts on PET-MAD, where later ones have 112."], "first_starts_that_became_something_else_on_PET-MAD": {"[CH3][CH]([CH3])[N]1[C]2([CH3])[N]([CH]([CH3])[CH3])[Si]12[CH3]*": 31}, "formation_energy_eV": {"reaction": "9 CH4(g) + SiH4(g) + 2 NH3(g) → Si(CH3)(N(C(CH3)(NCH(CH3)2))(CH(CH3)2))* + 13 H2(g)", "rev-vdW-DF2": 5.8, "r²SCAN+rVV10": 6.39, "optB88-vdW": 5.6, "RPBE": 9.74, "range": "4.14 eV, 60% of their mean size (0.79 eV without RPBE)", "signs": "agree"}, "in_rev-vdW-DF2": {"bonded": "Si to 3 Cu; N to 1 Cu", "bonds_to_the_slab_Å": {"Si5–Cu(s)": [2.29, 2.31, 2.55], "N12–Cu(s)": [2.1]}, "own_bonds_Å": {"C1–Si5": 1.89, "Si5–N6": 1.83, "N6–C7": 1.38, "C7–C8": 1.51, "C7–N12": 1.31, "N12–C13": 1.48, "C13–C15": 1.53, "C13–C19": 1.53, "N6–C23": 1.49, "C23–C25": 1.53, "C23–C29": 1.53}, "bader_charge_e": 0.19, "bader_charges_e": {"C1": -0.7, "Si5": 1.55, "N6": -1.39, "C7": 1.0, "C8": 0.02, "N12": -1.11, "C13": 0.33, "C15": 0.02, "C19": 0.01, "C23": 0.32, "C25": 0.01, "C29": 0.02}, "work_function_eV": {"clean": 5.04, "with_it": 3.79}, "d_band_centre_of_the_bonded_atoms_when_clean_eV": -2.45, "largest_move_of_a_slab_atom_Å": 0.31, "wavenumbers_cm-1": "36 42 55 59 80 92 94 104 120 132 142 167 168 170 208 217 231 235 255 258 277 286 318 362 385 400 424 442 501 560 565 655 693 706 759 777 819 860 894 899 913 930 931 983 1009 1022 1106 1112 1119 1120 1150 1166 1208 1262 1279 1300 1319 1339 1347 1352 1364 1368 1378 1385 1389 1416 1425 1425 1431 1437 1438 1445 1449 1456 1460 1511 2719 2799 2923 2928 2932 2935 2939 2975 2992 2996 3001 3002 3006 3007 3009 3020 3021 3022 3051 3086", "poses_and_their_eV_above_it_on_the_structures_mesh": [["Si to 3 Cu; N to 1 Cu", 0.0], ["Si to 3 Cu; N to 1 Cu", 0.06], ["Si to 3 Cu; N to 2 Cu", 0.23]], "structure_Å": "C1 0.00 0.00 3.23; H2 0.70 0.76 3.61; H3 -0.28 -0.67 4.06; H4 -0.90 0.51 2.86; Si5 0.83 -0.97 1.83; N6 2.27 -1.71 2.69; C7 3.21 -0.82 3.17; C8 3.74 -1.02 4.57; H9 4.76 -1.42 4.55; H10 3.77 -0.06 5.10; H11 3.10 -1.70 5.14; N12 3.57 0.18 2.40; C13 4.31 1.36 2.92; H14 4.52 1.95 1.99; C15 3.44 2.27 3.77; H16 3.98 3.21 3.98; H17 3.15 1.83 4.73; H18 2.52 2.53 3.22; C19 5.70 1.08 3.50; H20 5.69 0.76 4.55; H21 6.30 2.00 3.43; H22 6.22 0.31 2.91; C23 2.17 -3.13 3.13; H24 1.76 -3.64 2.23; C25 3.51 -3.81 3.41; H26 3.39 -4.90 3.30; H27 4.27 -3.49 2.67; H28 3.90 -3.62 4.41; C29 1.14 -3.36 4.24; H30 1.07 -4.44 4.45; H31 1.40 -2.85 5.18; H32 0.14 -3.03 3.93; Cu(s) 2.25 -1.99 -0.02; Cu(s) 0.97 0.31 -0.07; Cu(s) -0.31 -2.00 0.10; Cu(s) 3.49 0.22 0.30"}, "run_times": ["a search for a fragment's poses with the learned potential PET-MAD (132 atoms): 1,357 s on 16 vCPUs (Intel Xeon).", "relaxations with a learned potential, and not DFT (132 atoms): 47 s on one shared H100.", "rev-vdW-DF2 relaxation of a slab, 5 runs (100 to 132 atoms): 52 to 2,210 s each on 16 vCPUs (AMD EPYC, Intel Xeon).", "rev-vdW-DF2 single point on a slab, with a search for lower electronic states, 3 runs (100 to 132 atoms): 39 to 812 s each on 16 vCPUs (AMD EPYC, Intel Xeon).", "r²SCAN+rVV10 single point on a slab, with a search for lower electronic states, 2 runs (100 to 132 atoms): 264 to 334 s each on 16 vCPUs (AMD EPYC).", "optB88-vdW single point on a slab, with a search for lower electronic states, 2 runs (100 to 132 atoms): 135 to 194 s each on 16 vCPUs (AMD EPYC, Intel Xeon).", "RPBE single point on a slab, with a search for lower electronic states, 2 runs (100 to 132 atoms): 91 to 118 s each on 16 vCPUs (AMD EPYC, Intel Xeon).", "rev-vdW-DF2 force constants of an adsorbate by finite differences in the DFT code, 6 runs (132 atoms): 1,060 to 4,236 s each on 16 vCPUs (AMD EPYC, Intel Xeon)."]}